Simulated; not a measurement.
{"formula": "CsV3O8", "space_group": "P2_1/m", "property": "lattice thermal conductivity", "of": {"temperature_K": 300}, "method": {"name": "the phonons' Boltzmann equation with three-phonon, four-phonon and isotope scattering, and wave-like tunnelling between branches, on forces from r²SCAN", "program": "The DFT code, phono3py 4.13 and FourPhonon 1.3, with our own scripts for the force constants", "known_error": "In our test of r²SCAN near 300 K on 44 crystals that are bonded in three dimensions, it lay typically 13% above single crystals' measured values and 50% above polycrystals', and one in ten was off by a factor of 2."}, "notes": ["The crystal is taken as perfectly ordered, and any mixing of its elements on one kind of site, as in a solid solution, would usually lower the conductivity, and greatly if their masses differ widely.", "The conductivity is a mean over directions, for the perfect lattice as it is at 0 K, whether or not that survives to this temperature.", "The force constants were fitted to the forces in 70 randomly displaced supercells, with Born charges found by perturbation theory with r²SCAN.", "The strongest bonds set the cubic forces' share, which says little of a loosely held atom.", "The carriers' medians are weighted by the heat that each mode carries, and that of the free path needn't be the product of the other two. These medians follow whichever modes still carry the heat, so more scattering can raise them.", "The carriers' speed along a direction is only its part that way, and the figures that name no direction are of the mean.", "Branches are counted from the lowest at each wavevector.", "The phonons' mesh has 225 wavevectors, and a listed mode's share of the heat is that of all its equivalent wavevectors together. The modes nearest Γ also stand for the longer waves that the mesh misses, so their shares, and those of the lowest frequencies, depend on the mesh.", "Tunnelling between branches is in the conductivity, and is left out of the shares of the heat and of the medians.", "An element's sites are numbered in the order in which the structure lists them.", "Wavevectors q are in the reciprocal axes of the conventional cell.", "The remaining notes are on the crystal's structure and ground state.", "In our tests on thirteen oxides of pentavalent V, the gap in r²SCAN was from 13% narrower than the measured one to 30% wider, and more often wider."], "caution": "Some of these results are doubtful; see the notes after them.", "structure": {"cell": {"a": 5.033, "b": 8.519, "c": 8.298, "beta": 96.35}, "sites": [["Cs", "2e", 0.0645, 0.25, 0.4463], ["V", "2e", 0.0816, 0.25, 0.9371], ["V", "4f", 0.4331, 0.5566, 0.1719], ["O", "2e", 0.4288, 0.25, 0.7631], ["O", "2e", 0.8938, 0.25, 0.0784], ["O", "4f", 0.1079, 0.6024, 0.2084], ["O", "4f", 0.3223, 0.0892, 0.9967], ["O", "4f", 0.4454, 0.5562, 0.685]], "relaxed_in": "r²SCAN", "starting_structure": "a calculated one from the Materials Project"}, "values": {"conductivity_W_per_m_K": 1.7, "conductivity_by_axis_W_per_m_K": {"a": 2.1, "b": 1.9, "c": 0.89}, "principal_conductivities_W_per_m_K": [0.88, 1.9, 2.1], "isotopically_pure_conductivity_W_per_m_K": 1.7, "conductivity_in_100_nm_grains_W_per_m_K": 1.4, "conductivity_by_axis_within_one_100_nm_grain_W_per_m_K": {"a": 1.9, "b": 1.8, "c": 0.66}, "frequency_below_which_heat_is_carried_in_100_nm_grains_cm-1": {"50%": 56, "90%": 359}, "percent_of_heat_by_the_lowest_three_branches_in_100_nm_grains": 43, "lattice_thermal_diffusivity_mm2_per_s": 0.8, "isochoric_heat_capacity_MJ_per_m3_K": 2.06, "heat_carriers": {"median_free_path_nm": 7.4, "median_speed_km_per_s": 1.8, "median_lifetime_ps": 5.9, "percent_of_heat_capacity_that_carries_half_the_heat": 2.1}, "heat_carriers_along_the_best_direction": {"median_speed_km_per_s": 1.5, "median_lifetime_ps": 5.5, "percent_of_heat_capacity_that_carries_half_the_heat": 1.5}, "heat_carriers_along_the_worst_direction": {"median_speed_km_per_s": 1.4, "median_lifetime_ps": 10, "percent_of_heat_capacity_that_carries_half_the_heat": 0.2}, "frequency_below_which_heat_is_carried_cm-1": {"50%": 47, "90%": 337}, "percent_of_heat_by_frequency_cm-1": {"0 to 100": 70, "100 to 200": 11, "200 to 300": 6, "300 to 400": 6, "400 to 500": 2, "500 to 600": 2, "over 600": 3}, "percent_of_heat_by_branch": {"1": 16, "2": 18, "3": 17, "4": 2, "5": 4, "6": 3, "7 to 72": 40}, "modes_that_carry_the_most_heat": [{"branch": 3, "at": "q = (0, 0, 1/5)", "equivalent_wavevectors": 2, "frequency_cm-1": 30, "speed_km_per_s": 3.7, "lifetime_ps": 29, "percent_of_heat": 6.0}, {"branch": 2, "at": "q = (1/9, 1/5, 0)", "equivalent_wavevectors": 4, "frequency_cm-1": 25, "speed_km_per_s": 2.0, "lifetime_ps": 26, "percent_of_heat": 2.6}, {"branch": 3, "at": "q = (1/9, 0, 0)", "equivalent_wavevectors": 2, "frequency_cm-1": 33, "speed_km_per_s": 3.8, "lifetime_ps": 14, "percent_of_heat": 2.6}, {"branch": 1, "at": "q = (0, 1/5, 1/5)", "equivalent_wavevectors": 4, "frequency_cm-1": 26, "speed_km_per_s": 2.1, "lifetime_ps": 16, "percent_of_heat": 1.9}, {"branch": 2, "at": "q = (0, 1/5, 1/5)", "equivalent_wavevectors": 4, "frequency_cm-1": 29, "speed_km_per_s": 2.6, "lifetime_ps": 10, "percent_of_heat": 1.7}, {"branch": 3, "at": "q = (1/9, 0, −1/5)", "equivalent_wavevectors": 2, "frequency_cm-1": 34, "speed_km_per_s": 3.4, "lifetime_ps": 11, "percent_of_heat": 1.6}, {"branch": 2, "at": "q = (0, 1/5, 2/5)", "equivalent_wavevectors": 4, "frequency_cm-1": 36, "speed_km_per_s": 2.9, "lifetime_ps": 9.6, "percent_of_heat": 1.6}, {"branch": 2, "at": "q = (0, 1/5, 0)", "equivalent_wavevectors": 2, "frequency_cm-1": 26, "speed_km_per_s": 3.0, "lifetime_ps": 10, "percent_of_heat": 1.4}], "heat_capacity_weighted_anharmonic_linewidth_percent_of_frequency": 2.6, "cubic_forces_at_classical_thermal_displacements_percent_of_harmonic": 15, "four_phonon_percent_of_heat_carrying_phonons_scattering": 9, "tunnelling_percent_of_conductivity": 18}, "ground_state": {"method": "r²SCAN", "program": "dft", "energy_above_hull_meV_per_atom": 0, "magnetic_order": "none"}, "notes_on_the_results": {"notes": ["The direction of the lowest principal value lies 5° from c.", "The conductivity would be 10% higher without four-phonon scattering, and 1% lower in the relaxation-time approximation.", "Our own correction for the longest sound waves, which phono3py's mesh samples poorly, gives 11% of the conductivity.", "The grains' walls are taken to scatter every phonon. The conductivity in grains includes 0.29 W/(m K) of tunnelling, which was calculated again with the walls' scattering added to the modes' widths. The values by axis within one grain include tunnelling.", "Tunnelling isn't calculated again for the mean values without four-phonon scattering and with one isotope of each element, but is held at 0.29 W/(m K).", "By the fitted force constants, the lowest optical mode at Γ is 41 cm⁻¹, moving the atoms mostly along b, with 67% of its kinetic energy on Cs, 17% on O and 17% on V (11% on V2); and the lowest mode of the waves that double the cell, at q = (0, 0, 1/2), is 17 cm⁻¹, moving the atoms mostly along b, with 48% of its kinetic energy on V (32% on V2 and 16% on V1), 39% on O (10% on O5) and 13% on Cs. Under 40 cm⁻¹ the fit can be off by tens of cm⁻¹, and can hide a weak instability. A mode can be low because its atoms are heavy, so these shares needn't show which atom is held most loosely.", "In its harmonic spectrum, by frozen waves, a mode at Γ or on the zone's boundary is too soft, beside the calculation's noise, to be sure of its frequency or that it's real.", "The remaining notes are on the crystal's structure and ground state.", "Learned potentials relaxed some other structures of this formula and put them higher, and DFT didn't calculate them, so one may still be lower."]}, "run_times": {"this_property": ["Drawing of randomly displaced supercells: 3 s on 4 vCPUs (AMD EPYC).", "r²SCAN single point, 64 runs: from 7 s (72 atoms, 2×2×2 k-mesh) to 27 s (120 atoms, 4 k-points) on 16 vCPUs (AMD EPYC), summing to 16 min.", "r²SCAN single point, 10 runs: from 24 s (72 atoms, 3 k-points) to 28 s (120 atoms, 1 k-point) on 4 vCPUs (AMD EPYC), summing to 4.4 min.", "r²SCAN DFPT permittivity and Born charges with their ground state (24 atoms, 54 k-points, further k-points of its own for the field's response): 79 s on 4 vCPUs (Intel Xeon Platinum 8124M).", "phono3py and FourPhonon, phonon Boltzmann transport with three-phonon scattering and randomly sampled four-phonon processes, after a fit of force constants to given forces (24 atoms, 225 three-phonon q-points): 6.1 min on 16 vCPUs (AMD EPYC).", "Together these used 6.2 vCPU-hours."]}}